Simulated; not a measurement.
{"formula": "CuBr", "space_group": "F-43m", "property": "the optical frequencies, with the atoms that move in each", "method": {"name": "lattice dynamics at Γ, starting from the crystal as relaxed in MS2", "program": "VASP 6.6.1", "run_in": "MS2", "as_run": ["VASP calculated the vibrations at Γ from displacements in MS2, for the relaxed crystal."], "in_general": "The harmonic frequencies at the zone centre of the primitive cell are calculated in the ground state's own method and magnetic order, for a metal or an insulator. They leave out the longitudinal shift, anharmonicity and the rest of the zone, so they can't show that a crystal is stable. Against 15 or more crystals' measurements, r²SCAN's and HSE06's highest frequency was typically 2 or 3% off, more if soft. Our DFT code gives the force constants, or VASP the forces on displaced atoms, from which our own scripts take them. The scripts impose the crystal's symmetry and the acoustic sum rule, and find the modes."}, "notes": ["VASP calculated the vibrations at Γ from displacements in MS2, for the relaxed crystal."], "values": {"lowest_optical_vibration_at_Γ_in_cm⁻¹": 131, "highest_vibration_at_Γ_without_the_longitudinal_shift_in_cm⁻¹": 131}, "structure": {"cell": {"a": 5.642}, "sites": [["Cu", "4a", 0, 0, 0], ["Br", "4c", 0.25, 0.25, 0.25]], "relaxed_in": "MS2", "starting_structure": "a measured one from the Crystallography Open Database"}, "notes_on_the_results": {"notes": ["Optical vibrations at Γ in cm⁻¹: 131 (×3). Its kinetic energy is 56% Cu and 44% Br. In a polar crystal these are the transverse frequencies.", "Each element's frequency in cm⁻¹, if one of its atoms moved in every primitive cell, all in step, with the other atoms held, as a root mean square over sites and directions: Cu 98 and Br 87. That leaves out the forces between an atom and its own copies, the nearest 4.0 Å away, so an atom that moved alone could be far faster. The root mean square of all the frequencies at Γ, with the three acoustic ones as zero, is 93 cm⁻¹."]}, "run_times": {"this_calculation": ["VASP, MS2 forces in one displaced cell for Γ phonons, 4 runs (2 atoms, 1,024 k-points): 43 s to 2.0 min each on 16 vCPUs (AMD EPYC), summing to 5.5 min."]}}